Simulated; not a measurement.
{"formula": "CaMgCo2Ge2", "space_group": "P-3m1", "property": "magnetocrystalline anisotropy and orbital moments", "method": {"name": "r²SCAN with spin–orbit coupling, in the projected form, by second variation, summed by tetrahedra", "program": "dft", "known_error": "On 20 ferromagnetic metals in our tests, given their measured structures and orders, it had the measured easy direction for 16 and the anisotropy constant within a factor of two for 10, but another order can reverse its sign. r²SCAN has no unique form for spins that can tilt. On 60 random magnets with small cells, in the DFT code but with smearing, older PAW data and coarser k-meshes, the spin–orbit part in its multicollinear form, which we trust less, differed from the projected form's by a median of 21%, and had the other sign for 6. In the projected form, second variation came within 10% of self-consistent runs for 56 of the 58 of those that had both."}, "notes": ["The anisotropy is for 0 K, and includes the dipolar energy. We haven't tested the orbital moments against measurements.", "The remaining notes are on the crystal's structure and ground state.", "r²SCAN puts the magnetic metals Cr, Fe and Co too low in energy beside many of their compounds, so one that has been made can seem unstable, most of all where that element is among its competing phases.", "r²SCAN can give a metal moments that are too large, or that the real one lacks, and can choose the wrong order."], "caution": "The crystal's structure or ground state is in some doubt; see the notes after the results.", "structure": {"cell": {"a": 4.138, "c": 6.939}, "sites": [["Ca", "1a", 0, 0, 0], ["Mg", "1b", 0, 0, 0.5], ["Co", "2d", "1/3", "2/3", 0.361], ["Ge", "2d", "1/3", "2/3", 0.7133]], "relaxed_in": "r²SCAN", "starting_structure": "a calculated one from the Alexandria database"}, "values": {"anisotropy_constant_MJ_per_m3": 0.056, "anisotropy_energy_meV_per_magnetic_atom": 0.018, "easy_axis": "a", "hard_axis": "[0.50 1 0.06]", "direction_is_clear_of_the_k_point_error": true, "orbital_moments_μB": {"spins along a": {"Co": 0.074}, "spins along [−0.12 −0.23 1]": {"Co": 0.065}}}, "ground_state": {"method": "r²SCAN", "program": "dft", "energy_above_hull_meV_per_atom": 81, "magnetic_order": "antiferromagnetic"}, "notes_on_the_results": {"notes": ["In the calculated order, spins are opposed in 1/3 of the Co–Co pairs at 3.07 Å and in 2/3 at 4.14 Å. The real crystal's pattern can be another.", "Spin–orbit coupling is added to the collinear state by second variation. In r²SCAN the spin moments within atomic spheres are Co ±1.28 μB.", "The easiest direction is a. Spins along [−0.12 −0.23 1] cost 0.0181 meV per magnetic atom more, and along [0.50 1 0.06], the hardest, 0.0890. The barrier between the first two is K = 0.056 MJ/m³, to within about 0.012 from the k-points and how they are summed. The order has less symmetry than the crystal, and this is for the domain whose spins are reversed by the shortest step along [110] and kept by that along a.", "In meV per magnetic atom, the energy along [−0.12 −0.23 1] less that along a is made of +0.0199 from spin–orbit coupling in second variation with smearing, −0.0039 from removing the smearing and +0.0021 from the dipolar fields between the atoms (without a sample's shape). Half the change in each element's spin–orbit energy is Ca +0.0004, Mg −0.0010, Co +0.0022, Ge +0.0192. That splits what two elements cause together equally between them, and would add up to the first part if second order were exact.", "Orbital moments are means over a site's atoms, projected on orthogonalised (Löwdin) atomic orbitals, in second variation, and positive where parallel to the atom's spin.", "The dipolar part is summed over the spin density of the run without spin–orbit coupling. It leaves out each atom's field on itself, taking an atom to be all the points that lie nearest to it. With touching spheres as the atoms, it would be +0.0020 meV per magnetic atom, in place of +0.0021.", "In its projected form, r²SCAN sees the spin density only along the direction that is being tested, so a tilt of the spins away from that direction has no exchange field.", "The finest k-mesh has 1,800 points. The directions' energies are summed on it by tetrahedra, which have no smearing but converge more slowly with the k-mesh. The density, the spin and orbital moments and the elements' shares have a Gaussian smearing of 0.1 eV. The PAW data and the cutoff, of 561 eV, are the defaults of the DFT code.", "The remaining notes are on the crystal's structure and ground state.", "In its magnetic order, a distortion strains the crystal by up to 0.7% and shifts atoms by up to 0.02 Å, which is averaged out in the structure that is given."]}, "run_times": {"this_property": ["r²SCAN single point (12 atoms, 225 k-points, spin-polarised): 25 s on 8 vCPUs (Intel Xeon).", "NumPy and SciPy, dipolar sum over the spin density: 4 s on 8 vCPUs (Intel Xeon).", "r²SCAN single point with force-theorem magnetic anisotropy, continued from the converged state (12 atoms, 225 k-points, 1,800-point k-mesh for the non-self-consistent bands, spin-polarised): 5.0 min on 8 vCPUs (Intel Xeon).", "Together these used 43 vCPU-minutes."]}}